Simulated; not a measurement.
{"formula": "Pt4Cu5Al", "space_group": "P-1", "property": "electric field gradients and quadrupole couplings", "method": {"name": "r²SCAN", "program": "dft", "known_error": "These runs use's own PAW data, which differ from the ground state's."}, "notes": ["The gradients are for atoms at rest. Vzz is the tensor's principal value of largest size. A coupling is the size of eQVzz/h, for the isotope's tabulated quadrupole moment Q (Stone, IAEA, INDC(NDS)-0833, 2021). A site's number counts its element's sites in the structure's order.", "Spin–orbit coupling is left out, which can move the gradients at and beside Pt. In our tests it moved some heavy elements' by next to nothing, and Bi's in Bi₂Se₃ by over half."], "caution": "Some of these results are doubtful; see the notes after them.", "values": {"sites": {"Pt1": {"Vzz_1e21_V_per_m2": 11.1, "asymmetry": 0.44, "Vzz_axis": "at 39° to its shortest bond (to Al)"}, "Pt2": {"Vzz_1e21_V_per_m2": 12.6, "asymmetry": 0.47, "Vzz_axis": "at 41° to its shortest bond (to Al)"}, "Cu1": {"Vzz_1e21_V_per_m2": 4.25, "asymmetry": 0.31, "isotope": "63Cu", "quadrupole_coupling_size_MHz": 22.6, "highest_NQR_line_MHz": 11.5}, "Cu2": {"Vzz_1e21_V_per_m2": 1.31, "asymmetry": 0.75, "isotope": "63Cu", "quadrupole_coupling_size_MHz": 6.99, "highest_NQR_line_MHz": 3.81}, "Cu3": {"Vzz_1e21_V_per_m2": 1.07, "asymmetry": 0.51, "isotope": "63Cu", "quadrupole_coupling_size_MHz": 5.71, "highest_NQR_line_MHz": 2.98}, "Al": {"Vzz_1e21_V_per_m2": 2.21, "asymmetry": 0.25, "isotope": "27Al", "quadrupole_coupling_size_MHz": 7.84, "highest_NQR_line_MHz": 2.32}}}, "structure": {"cell": {"a": 4.427, "b": 5.271, "c": 6.134, "alpha": 76.04, "beta": 74.06, "gamma": 78.96}, "sites": [["Pt", "2i", 0.1849, 0.7947, 0.6114], ["Pt", "2i", 0.386, 0.6032, 0.1983], ["Cu", "1a", 0, 0, 0], ["Cu", "2i", 0.2117, 0.2881, 0.601], ["Cu", "2i", 0.4108, 0.0909, 0.1976], ["Al", "1c", 0, 0.5, 0]], "relaxed_in": "r²SCAN", "starting_structure": "a calculated one from the Alexandria database"}, "ground_state": {"method": "r²SCAN", "program": "dft", "energy_above_hull_meV_per_atom": 29, "magnetic_order": "none"}, "notes_on_the_results": {"notes": ["By Löwdin's projections in the DFT code, Pt1's d orbitals hold 9.19 electrons, and dxy + dx²−y² − (dxz + dyz)/2 − dz² is −0.03, with z along the axis of Vzz; Pt2's d orbitals hold 9.18 electrons, and dxy + dx²−y² − (dxz + dyz)/2 − dz² is −0.02, with z along the axis of Vzz. These counts move charge from anions to cations, so they compare only between sites with like neighbours, and to about 0.03 electron. A positive imbalance makes Vzz more positive, but uneven p orbitals, which aren't counted, often outweigh it.", "The gradient at Pt1 and Pt2 is what is left of large parts that cancel.", "At Cu1, Cu2, Cu3 and Al, a coarser mesh of k-points may change the gradient by up to a quarter, or by 0.04 × 10²¹ V/m² where it is small.", "We haven't compared a gradient at Pt1 and Pt2 with measurement, so the known error doesn't cover it."]}, "run_times": {"this_property": ["r²SCAN single point with electric field gradients (10 atoms, 3,120 k-points): 2.3 min on 16 vCPUs (Intel Xeon).", "r²SCAN single point with electric field gradients on a coarser k-mesh as a check (10 atoms, 1,440 k-points): 41 s on 16 vCPUs (Intel Xeon).", "r²SCAN single point (10 atoms, 672 k-points): 33 s on 16 vCPUs (AMD EPYC).", "Together these used 57 vCPU-minutes."]}}